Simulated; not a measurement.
{"material": "amorphous SiO₂/largely crystalline HfO₂ with an oxide layer of 75% Sm and 25% Ta", "family": "dipole layers between amorphous silica and largely crystalline hafnia", "design": {"dopant": "Sm", "codopant": "Ta", "share": 25}, "added_cations_1e14_per_cm2": {"Sm": 5.44, "Ta": 1.81}, "method": "Learned potentials made this structure. NEP89 quenched the two films, and PET-MAD relaxed them, and then, with every mass set to 25 u, melted the middle of the stack at 5000 K, held it at 3200 K for 4.5 ps, cooled it to 1400 K in 9 ps and then to 100 K, and relaxed it. r²SCAN in our DFT code at 500 eV (PAW, Γ point, dipole correction) then relaxed it for up to 12 steps, towards 0.12 eV/Å. Atoms tagged 0 stayed where the potentials put them, and those tagged 2 moved as one body. The undoped stacks' and crystalline oxides' values were calculated beforehand in our DFT code, with the same PAW files. A threshold shift is the vacuum step of a blank, which is the same stack with a layer of HfO₂, less this stack's. The learned potential is poor for open 4f shells, so it melted Y in place of Sm, and only the DFT relaxation tells the two apart. There Sm is trivalent, with its 4f electrons held in the core, so their levels are left out of the gap.", "check_against_measurements": "This method missed its check: for six elements, differences between mean shifts were 0.32 V off, where 0.25 was allowed and predicting no change gives 0.44. That supports a large change's direction, and not its size. The other quantities are unchecked. No measured shift was compared for Sm.", "limits": "There is no silicon channel, gate metal or fixed charge, and the layer was put at the interface by hand. The potentials have no explicit long-range electrostatics. PET-MAD's energies favour large dipoles more than r²SCAN's do, so it probably exaggerates differences between layers. The slab's free faces can set its gap. The melt's height is fixed by an assumed volume for each oxide, which the added thickness mostly repeats.", "note": "This is one small glass. Its step scatters from glass to glass by 0.6 to 1.2 V, depending on the layer, so only the mean of many is a prediction. A state's shares are as our DFT code divides it among the atoms, and another division would give other shares.", "caution": "Some of these results are doubtful; see the notes after them.", "zero_of_the_shifts": "The blank only adds HfO₂ to HfO₂, which should shift nothing, yet its vacuum step lies 0.26 ± 0.05 V from that of the stack with no layer, for an unknown cause. So the zero of these shifts is unsure by about that much, and those from the blank were mostly more negative than the measured ones.", "threshold_shift_of_all_cells_V": {"mean": -0.351, "standard_error": 0.07, "cells": 128, "mean_from_the_stack_with_no_layer": -0.087}, "r2SCAN": {"vacuum_step_hafnia_less_silica_eV": -1.636, "slab_gap_eV": 4.257, "highest_filled_state_shares": {"Si": 0.01, "O": 0.95, "Hf": 0.01, "Sm": 0.03, "Ta": 0.0}, "lowest_empty_state_shares": {"Si": 0.0, "O": 0.4, "Hf": 0.6, "Sm": 0.0, "Ta": 0.0}, "threshold_shift_V": 0.11, "largest_force_left_eV_per_angstrom": 0.141, "dopants": {"Sm": {"effective_coordination_number": 5.21, "oxygen_bond_angstrom": 2.334, "share_of_its_oxygens_on_Si": 0.44, "share_of_its_oxygens_on_Hf": 0.59}, "Ta": {"effective_coordination_number": 4.52, "oxygen_bond_angstrom": 1.907, "share_of_its_oxygens_on_Si": 0.6, "share_of_its_oxygens_on_Hf": 0.2}}, "Si_O_Si_bridges": 40, "oxygens_on_one_Si": 16, "O_O_bonds": 0}, "structure_from_the_learned_potentials": {"cell_angstrom": [10.5, 10.5, 30.0], "elements": "Si Si O O Si O Si O Si Si O O O O O O Si O O Si O O Si O O O O O Si O O O O Si O O Si Si O O Si O Si Si O O Si Si O O O O O O Si O O O O O O O Si O O Si O Si Si O O Si O O O Hf Hf O Hf Hf O Hf Hf O O O O O O Hf O O O O O O O O O Hf Hf O O O Hf Hf O O O Hf O O O O Hf O Hf O O Hf Hf O Hf Hf Hf Hf O O O O O Hf O Hf O O O O O Hf O O O Hf O O O Sm O O Sm Sm Sm O Sm Sm O O O O O Ta O Ta O O", "tags": "1010111100011110001000011011000000011001111000111010100111000110000100011122122211121221221112212221211211121222212111221211212111222211212111221111111111111111111111", "positions_angstrom": [[1.477, 3.741, 13.626], [3.743, 7.962, 6.403], [9.584, 8.988, 13.584], [6.683, 7.696, 8.298], [9.598, 5.867, 13.939], [0.793, 10.177, 9.314], [6.098, 8.372, 11.334], [2.701, 5.611, 9.424], [7.82, 4.75, 7.456], [2.595, 2.684, 7.732], [5.491, 1.182, 6.569], [4.078, 1.205, 13.609], [4.243, 5.82, 12.979], [6.75, 1.348, 13.45], [6.137, 9.547, 10.24], [7.615, 5.301, 8.974], [2.109, 6.927, 8.712], [10.08, 1.79, 8.569], [6.232, 6.88, 10.688], [6.416, 6.373, 9.182], [4.412, 10.348, 8.531], [3.906, 3.559, 8.051], [4.159, 0.345, 6.995], [7.411, 8.543, 12.26], [4.774, 8.405, 12.237], [9.396, 4.462, 7.292], [5.175, 3.343, 12.845], [5.006, 1.134, 11.205], [6.806, 7.455, 6.686], [1.114, 6.364, 7.58], [6.284, 1.548, 9.066], [2.072, 2.208, 9.168], [2.573, 7.153, 5.551], [4.028, 4.717, 9.172], [5.128, 5.672, 8.519], [0.358, 1.528, 11.086], [0.024, 8.776, 9.561], [6.64, 1.864, 7.5], [7.368, 5.939, 6.43], [2.541, 3.893, 12.438], [3.196, 0.089, 14.363], [4.25, 5.411, 16.564], [8.963, 8.194, 12.318], [9.496, 8.738, 6.758], [3.752, 9.564, 6.103], [1.523, 3.654, 7.059], [5.345, 1.7, 12.741], [0.746, 1.317, 9.584], [4.449, 4.275, 10.652], [0.493, 5.216, 5.363], [9.227, 6.623, 12.556], [6.892, 3.44, 7.223], [2.166, 3.573, 15.09], [9.544, 8.254, 8.319], [1.056, 6.641, 5.988], [1.229, 7.721, 9.791], [9.728, 8.852, 11.009], [0.615, 2.345, 13.673], [3.296, 7.754, 7.967], [2.926, 1.389, 6.842], [8.011, 1.134, 7.103], [7.389, 1.066, 17.355], [4.093, 4.388, 12.236], [10.473, 7.84, 5.806], [5.292, 7.533, 6.07], [9.605, 1.288, 7.075], [10.063, 10.273, 6.693], [5.388, 0.408, 9.789], [0.107, 3.94, 6.355], [7.954, 8.522, 6.216], [10.096, 2.412, 5.966], [2.972, 6.447, 16.577], [3.174, 2.114, 20.768], [5.723, 9.242, 21.0], [1.913, 3.96, 22.82], [8.633, 0.458, 24.202], [9.686, 4.138, 20.504], [4.631, 7.464, 22.627], [3.386, 0.461, 24.212], [6.047, 2.21, 23.101], [4.165, 9.335, 14.698], [1.819, 9.171, 18.637], [1.726, 2.032, 19.274], [9.884, 3.963, 22.616], [0.221, 2.248, 20.794], [9.882, 0.461, 22.62], [4.682, 2.214, 24.578], [5.72, 2.248, 20.906], [4.632, 0.464, 22.624], [0.8, 5.711, 23.102], [0.659, 7.44, 19.023], [0.936, 9.003, 16.768], [8.59, 5.965, 20.329], [9.881, 7.462, 22.617], [1.912, 7.462, 22.822], [9.991, 6.916, 15.184], [9.93, 2.213, 24.576], [7.49, 9.212, 24.626], [7.489, 5.706, 24.631], [6.757, 2.1, 18.987], [6.047, 9.211, 23.104], [8.061, 3.622, 19.517], [2.886, 0.439, 18.865], [2.239, 2.211, 24.637], [0.802, 1.847, 15.702], [9.731, 0.242, 20.501], [2.893, 3.852, 18.981], [2.24, 9.211, 24.636], [0.411, 0.312, 18.912], [3.384, 7.461, 24.214], [7.162, 0.46, 22.81], [4.632, 3.968, 22.626], [1.912, 0.461, 22.823], [3.285, 8.899, 20.17], [0.799, 2.21, 23.105], [3.379, 5.881, 20.407], [6.968, 5.487, 19.189], [5.822, 5.609, 20.974], [9.931, 9.207, 24.576], [8.636, 7.457, 24.203], [9.903, 7.505, 20.555], [7.488, 2.208, 24.625], [4.299, 0.311, 20.464], [4.717, 7.493, 20.47], [0.798, 9.21, 23.105], [1.833, 5.703, 19.114], [7.162, 3.961, 22.811], [5.573, 3.92, 18.848], [7.818, 5.518, 17.37], [9.6, 2.926, 16.107], [7.158, 7.458, 22.818], [3.384, 3.96, 24.213], [9.931, 5.708, 24.573], [8.635, 3.958, 24.201], [3.025, 7.412, 17.931], [2.643, 0.865, 15.686], [4.682, 5.711, 24.588], [0.195, 4.39, 18.828], [2.239, 5.711, 24.633], [4.331, 3.885, 20.503], [0.58, 9.196, 21.027], [8.718, 8.951, 19.934], [4.684, 9.213, 24.582], [6.045, 5.708, 23.109], [5.894, 3.184, 15.966], [8.423, 4.993, 14.624], [2.876, 7.08, 15.106], [7.166, 9.505, 18.503], [1.615, 2.482, 17.38], [1.636, 5.574, 17.011], [3.699, 3.265, 16.627], [6.444, 5.276, 15.673], [7.62, 1.926, 15.41], [8.006, 0.896, 19.94], [0.161, 0.352, 12.794], [9.902, 4.934, 16.734], [6.1, 7.372, 18.958], [5.907, 7.203, 14.812], [8.512, 8.883, 16.751], [9.994, 0.324, 15.205], [0.622, 5.682, 20.977], [4.379, 7.58, 13.947], [0.423, 4.975, 13.684], [9.953, 8.895, 15.659], [5.48, 0.467, 18.909], [1.95, 10.078, 13.476]]}, "structure_after_r2SCAN": {"cell_angstrom": [10.5, 10.5, 30.0], "elements": "Si Si O O Si O Si O Si Si O O O O O O Si O O Si O O Si O O O O O Si O O O O Si O O Si Si O O Si O Si Si O O Si Si O O O O O O Si O O O O O O O Si O O Si O Si Si O O Si O O O Hf Hf O Hf Hf O Hf Hf O O O O O O Hf O O O O O O O O O Hf Hf O O O Hf Hf O O O Hf O O O O Hf O Hf O O Hf Hf O Hf Hf Hf Hf O O O O O Hf O Hf O O O O O Hf O O O Hf O O O Sm O O Sm Sm Sm O Sm Sm O O O O O Ta O Ta O O", "tags": "1010111100011110001000011011000000011001111000111010100111000110000100011122122211121221221112212221211211121222212111221211212111222211212111221111111111111111111111", "positions_angstrom": [[1.469, 3.527, 13.618], [3.743, 7.962, 6.403], [9.638, 8.698, 13.5], [6.683, 7.696, 8.298], [9.573, 5.598, 13.739], [0.733, 10.202, 9.468], [6.052, 8.317, 11.386], [2.7, 5.61, 9.424], [7.82, 4.75, 7.456], [2.595, 2.684, 7.732], [5.491, 1.182, 6.569], [4.147, 1.033, 13.584], [4.519, 5.582, 13.162], [6.782, 1.034, 13.205], [6.084, 9.523, 10.315], [7.615, 5.301, 8.974], [2.109, 6.927, 8.712], [10.08, 1.79, 8.569], [6.199, 6.854, 10.686], [6.416, 6.373, 9.182], [4.412, 10.348, 8.531], [3.906, 3.559, 8.051], [4.159, 0.345, 6.995], [7.39, 8.426, 12.293], [4.754, 8.267, 12.326], [9.396, 4.462, 7.292], [5.307, 3.178, 12.814], [4.877, 1.116, 11.126], [6.806, 7.455, 6.686], [1.114, 6.364, 7.58], [6.284, 1.548, 9.066], [2.072, 2.208, 9.168], [2.573, 7.153, 5.551], [4.028, 4.717, 9.172], [5.128, 5.672, 8.519], [0.325, 1.682, 11.084], [0.008, 8.756, 9.56], [6.64, 1.864, 7.5], [7.368, 5.939, 6.43], [2.682, 3.744, 12.58], [3.208, -0.063, 14.294], [4.138, 5.027, 16.498], [8.922, 7.99, 12.251], [9.496, 8.738, 6.758], [3.752, 9.564, 6.103], [1.523, 3.654, 7.059], [5.367, 1.526, 12.653], [0.726, 1.374, 9.612], [4.442, 4.28, 10.672], [0.493, 5.216, 5.363], [9.159, 6.404, 12.385], [6.892, 3.44, 7.223], [1.93, 3.416, 15.174], [9.544, 8.254, 8.319], [1.056, 6.641, 5.988], [1.245, 7.744, 9.784], [9.646, 8.724, 10.961], [0.683, 2.09, 13.594], [3.296, 7.754, 7.967], [2.926, 1.389, 6.842], [8.011, 1.134, 7.103], [7.18, 0.549, 17.299], [4.203, 4.253, 12.28], [10.473, 7.84, 5.806], [5.292, 7.533, 6.07], [9.605, 1.288, 7.075], [10.063, 10.273, 6.693], [5.381, 0.384, 9.771], [0.107, 3.94, 6.355], [7.954, 8.522, 6.216], [10.096, 2.412, 5.966], [2.906, 6.103, 16.551], [2.968, 1.536, 20.735], [5.529, 8.658, 20.947], [1.673, 3.366, 22.763], [8.392, -0.135, 24.145], [9.447, 3.576, 20.414], [4.391, 6.871, 22.57], [3.146, -0.132, 24.155], [5.807, 1.617, 23.045], [4.136, 9.204, 14.814], [1.716, 8.624, 18.564], [1.519, 1.435, 19.242], [9.643, 3.37, 22.559], [-0.003, 1.689, 20.733], [9.642, -0.132, 22.563], [4.442, 1.621, 24.521], [5.518, 1.681, 20.864], [4.392, -0.129, 22.567], [0.559, 5.118, 23.045], [0.539, 6.903, 18.982], [0.894, 8.606, 16.662], [8.385, 5.418, 20.129], [9.641, 6.869, 22.56], [1.672, 6.87, 22.765], [9.988, 6.601, 15.01], [9.69, 1.62, 24.519], [7.25, 8.618, 24.569], [7.249, 5.113, 24.574], [6.563, 1.518, 18.947], [5.807, 8.618, 23.047], [7.83, 3.068, 19.423], [2.729, -0.1, 18.783], [1.999, 1.618, 24.58], [0.664, 1.58, 15.62], [9.53, -0.349, 20.441], [2.668, 3.285, 18.983], [2.0, 8.618, 24.58], [0.247, -0.264, 18.896], [3.144, 6.868, 24.157], [6.921, -0.133, 22.753], [4.392, 3.375, 22.569], [1.672, -0.132, 22.767], [3.087, 8.368, 20.183], [0.559, 1.617, 23.048], [3.165, 5.337, 20.335], [6.73, 4.91, 19.008], [5.611, 5.0, 20.886], [9.691, 8.614, 24.519], [8.396, 6.864, 24.146], [9.716, 6.934, 20.48], [7.248, 1.615, 24.568], [4.098, -0.259, 20.418], [4.514, 6.924, 20.408], [0.558, 8.617, 23.048], [1.599, 5.093, 19.097], [6.922, 3.368, 22.755], [5.314, 3.302, 18.733], [7.497, 5.008, 17.176], [9.433, 2.602, 15.945], [6.918, 6.866, 22.761], [3.144, 3.367, 24.156], [9.69, 5.115, 24.516], [8.395, 3.365, 24.144], [3.032, 7.158, 17.811], [2.594, 0.736, 15.562], [4.441, 5.118, 24.531], [-0.035, 3.861, 18.747], [1.998, 5.118, 24.576], [4.141, 3.314, 20.454], [0.346, 8.609, 21.005], [8.558, 8.372, 19.826], [4.443, 8.62, 24.526], [5.804, 5.115, 23.052], [5.764, 2.723, 15.813], [8.386, 4.741, 14.405], [2.833, 6.795, 15.08], [6.948, 8.906, 18.36], [1.354, 1.973, 17.387], [1.559, 5.272, 17.037], [3.611, 2.801, 16.68], [6.207, 4.821, 15.181], [7.543, 1.41, 15.327], [7.804, 0.312, 19.89], [0.195, 0.133, 12.591], [9.681, 4.661, 16.607], [5.878, 6.779, 18.906], [5.817, 7.098, 15.014], [8.482, 8.482, 16.597], [9.95, 0.013, 15.117], [0.388, 5.095, 20.926], [4.355, 7.46, 14.063], [0.382, 4.715, 13.413], [9.932, 8.558, 15.538], [5.27, -0.085, 18.859], [2.057, 9.87, 13.324]]}, "notes_on_the_results": {"known_limit": "Where our DFT code holds a lanthanide's 4f shell in the core, it uses pslibrary's PAW files with an added f projector. That projector was set by agreement with VASP, so a repeat in VASP isn't wholly independent. "}, "run_times": ["melt and quench of 2 cells with the learned potential PET-MAD, 64 runs (166 atoms): 3,091 to 5,809 s each on 4 vCPUs (AMD EPYC, Intel Xeon).", "r²SCAN relaxation in our DFT code, 128 runs (166 atoms): 147 to 1,119 s each on 16 vCPUs (AMD EPYC, Intel Xeon).", "HSE06 single point in our DFT code, 4 runs (166 atoms): 480 to 665 s each on 16 vCPUs (AMD EPYC)."]}